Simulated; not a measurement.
{"formula": "Sc2Zr5Al", "space_group": "Amm2", "property": "Bader charges", "method": {"name": "r²SCAN, with Bader's analysis of the density", "program": "our DFT code", "known_error": "In our tests on over 100 crystals, our DFT code's and VASP's mean charges of an element differed by 0.01 e in the median, and by about 0.3 e at most, in perchlorates, where our DFT code's match a calculation with all the electrons."}, "notes": ["Sites are numbered by element in the order of the structure's list, and are given only where an element's atoms differ by 0.05 e or more.", "A Bader charge is not an oxidation state: in a salt it's usually smaller, and in an alloy it also counts how the atoms share the space.", "Our own script averages the atoms' charges, and gives any maximum of the density on a bond between two like atoms of a non-metal or metalloid to those atoms.", "Electrons between the atoms, as in an electride, count as an atom's unless the density has a maximum there."], "values": {"mean_charges_e": {"Sc": 1.17, "Zr": -0.2, "Al": -1.33}, "charges_of_unlike_sites_e": {"Sc1": 1.21, "Sc2": 1.14, "Zr1": -0.56, "Zr2": 0.01, "Zr3": -0.24}, "mean_basin_volumes_Å3": {"Sc": 13.6, "Zr": 25.3, "Al": 26.9}}, "structure": {"cell": {"a": 5.036, "b": 6.467, "c": 11.105}, "sites": [["Sc", "2a", 0, 0, 0], ["Sc", "2b", 0.5, 0, 0.338], ["Zr", "2a", 0, 0, 0.5082], ["Zr", "4d", 0, 0.2384, 0.7594], ["Zr", "4e", 0.5, 0.2439, 0.5847], ["Al", "2b", 0.5, 0, 0.8391]], "relaxed_in": "r²SCAN", "starting_structure": "a calculated one from the Open Quantum Materials Database"}, "ground_state": {"method": "r²SCAN", "program": "our DFT code", "energy_above_hull_meV_per_atom": 83, "magnetic_order": "none"}, "run_times": {"this_property": ["Our DFT code, r²SCAN single point with Bader charges (8 atoms, 504 k-points): 49 s on 4 vCPUs (AMD EPYC)."]}}